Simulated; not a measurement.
{"formula": "BiCuMgS3", "space_group": "P2_1/m", "property": "band gap under pressure", "method": {"name": "r²SCAN, from cells of slightly less and more volume with the shape and atoms relaxed, at 0 K", "program": "dft", "known_error": "In our tests of r²SCAN on nine mostly stiff crystals without moments, the gap's dE/d ln V was on average 1.0 eV from the measured one and its dE/dP 7 meV per GPa, though a soft crystal's error per GPa can be many times that."}, "notes": ["The remaining notes are on the crystal's structure and ground state.", "The ground state's two gaps alone don't show whether spin–orbit coupling has inverted the bands.", "r²SCAN puts Cu's and Ag's filled d levels too high, so such a compound's gap is typically 0.6 to 1.1 eV too narrow, and can close.", "With spin–orbit coupling a gap in r²SCAN is usually too narrow, unless the bands are inverted, so it needn't be nearer the real one than the gap without."], "caution": "Some of these results are doubtful; see the notes after them.", "values": {"gap_slope_with_pressure_meV_per_GPa": null, "gap_slope_with_log_volume_eV": null, "least_direct_gap_slope_with_log_volume_eV": -7.53, "hydrostatic_bulk_modulus_GPa": 54.7}, "structure": {"cell": {"a": 7.793, "b": 3.857, "c": 8.235, "beta": 103.99}, "sites": [["Bi", "2e", 0.1905, 0.25, 0.2154], ["Cu", "2e", 0.0888, 0.25, 0.566], ["Mg", "2e", 0.6665, 0.25, 0.1682], ["S", "2e", 0.0993, 0.25, 0.8631], ["S", "2e", 0.5734, 0.25, 0.8517], ["S", "2e", 0.766, 0.25, 0.4816]], "relaxed_in": "r²SCAN", "starting_structure": "a calculated one from the Alexandria database"}, "ground_state": {"method": "r²SCAN", "program": "dft", "energy_above_hull_meV_per_atom": 78, "band_gap_eV": 0.76, "band_gap_with_spin_orbit_eV": 0.17, "magnetic_order": "none"}, "notes_on_the_results": {"notes": ["With 2% less and more volume (steps of 0.02 in ln V), and the shape and atoms relaxed, the pressure changes by +1.18 and −1.01 GPa, which is a bulk modulus of 54.7 GPa. Each 1% of volume changes a by 0.44%, b by 0.35% and c by 0.20%, and the angles too.", "The r²SCAN gap changes by +122 meV when squeezed and by −155 meV when stretched. Those make no single slope, as the bottom of the conduction bands moves to another k-point when squeezed. The squeezed side alone gives a dE/d ln V of −6.12 eV and the stretched side −7.74, and neither counts as a result.", "The least direct gap changes by +147 meV when squeezed and by −155 meV when stretched, so its dE/d ln V is −7.53 eV and its dE/dP is 137.6 meV per GPa.", "Its elastic constants didn't settle whether the structure is mechanically stable, and these results are for it with its symmetry kept.", "Spin–orbit coupling more than halves the gap in r²SCAN, so these values, which leave it out, may be far off."]}, "run_times": {"this_property": ["r²SCAN relaxation in a fixed cell, 9 runs (12 atoms, 168 k-points): from 10 s (3 steps) to 24 s (7 steps) on 16 vCPUs (AMD EPYC), summing to 2.7 min.", "r²SCAN single point with band energies, 3 runs (12 atoms, 100 k-points): from 7 s (bands at 46 k-points) to 11 s (bands at 61 k-points) on 16 vCPUs (AMD EPYC), summing to 28 s.", "Together these used 50 vCPU-minutes."]}}